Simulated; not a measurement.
{"formula": "KGaSe3", "space_group": "P1", "property": "electric field gradients and quadrupole couplings", "method": {"name": "r²SCAN+rVV10", "program": "dft", "known_error": "In our tests on 74 crystals, 83 quadrupole couplings of various elements lay typically 10% from the measured ones, and within 25% four times in five, though small ones can be far off."}, "notes": ["The gradients are for atoms at rest. Vzz is the tensor's principal value of largest size. A coupling is the size of eQVzz/h, for the isotope's tabulated quadrupole moment Q (Stone, IAEA, INDC(NDS)-0833, 2021). A site's number counts its element's sites in the structure's order.", "The remaining notes are on the crystal's structure and ground state.", "The gap in r²SCAN+rVV10 is typically 20 to 30% too narrow, by our tests."], "caution": "Some of these results are doubtful; see the notes after them.", "values": {"sites": {"K1": {"Vzz_1e21_V_per_m2": -0.86, "asymmetry": 0.82, "isotope": "39K", "quadrupole_coupling_size_MHz": 1.25, "highest_NQR_line_MHz": 0.691}, "K2": {"Vzz_1e21_V_per_m2": -0.77, "asymmetry": 0.67, "isotope": "39K", "quadrupole_coupling_size_MHz": 1.13, "highest_NQR_line_MHz": 0.603}, "Ga1": {"Vzz_1e21_V_per_m2": 1.66, "asymmetry": 0.71, "Vzz_axis": "at 83° to its shortest bond (to Se)", "isotope": "69Ga", "quadrupole_coupling_size_MHz": 6.87, "highest_NQR_line_MHz": 3.71}, "Ga2": {"Vzz_1e21_V_per_m2": 2.21, "asymmetry": 0.73, "Vzz_axis": "at 87° to its shortest bond (to Se)", "isotope": "69Ga", "quadrupole_coupling_size_MHz": 9.14, "highest_NQR_line_MHz": 4.96}, "Se1": {"Vzz_1e21_V_per_m2": 51.8, "asymmetry": 0.77}, "Se2": {"Vzz_1e21_V_per_m2": 52.1, "asymmetry": 0.71}, "Se3": {"Vzz_1e21_V_per_m2": -23.3, "asymmetry": 0.46}, "Se4": {"Vzz_1e21_V_per_m2": 53.8, "asymmetry": 0.71}, "Se5": {"Vzz_1e21_V_per_m2": 50.0, "asymmetry": 0.74}, "Se6": {"Vzz_1e21_V_per_m2": -25.1, "asymmetry": 0.28}}}, "structure": {"cell": {"a": 6.899, "b": 7.124, "c": 7.405, "alpha": 112.32, "beta": 107.38, "gamma": 105.49}, "sites": [["K", "1a", 0, 0, 0], ["K", "1a", 0.4832, 0.7426, 0.3916], ["Ga", "1a", 0.3926, 0.2942, 0.6684], ["Ga", "1a", 0.902, 0.365, 0.6146], ["Se", "1a", 0.1759, 0.6972, 0.661], ["Se", "1a", 0.4733, 0.6782, 0.9076], ["Se", "1a", 0.5194, 0.269, 0.3945], ["Se", "1a", 0.6236, 0.207, 0.9113], ["Se", "1a", 0.9645, 0.4875, 0.9902], ["Se", "1a", 0.9961, 0.0556, 0.4812]], "relaxed_in": "r²SCAN+rVV10", "starting_structure": "a calculated one from the Alexandria database"}, "ground_state": {"method": "r²SCAN+rVV10", "program": "dft", "energy_above_hull_meV_per_atom": 34, "magnetic_order": "none"}, "notes_on_the_results": {"notes": ["By Löwdin's projections, Ga1's p orbital along the axis of Vzz holds 0.58 electrons, and the two across it 0.59 each on average; Ga2's p orbital along the axis of Vzz holds 0.57 electrons, and the two across it 0.59 each on average. These counts move charge from anions to cations, so they compare only between sites with like neighbours, and to about 0.03 electron. In our tests an imbalance of under 0.2 electron followed the gradient poorly.", "Where the asymmetry is near 1, Vzz's sign and axis say little.", "The remaining notes are on the crystal's structure and ground state.", "Learned potentials relaxed some other structures of this formula and put them higher, and DFT didn't calculate them, so one may still be lower."]}, "run_times": {"this_property": ["r²SCAN+rVV10 single point with electric field gradients (10 atoms, 150 k-points): 29 s on 16 vCPUs (Intel Xeon).", "r²SCAN+rVV10 single point (10 atoms, 150 k-points): 29 s on 16 vCPUs (Intel Xeon).", "Together these used 15 vCPU-minutes."]}}